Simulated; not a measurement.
{"subject": "Diffusion of one Sb adatom on Ag(100)", "series": ["Adatoms on Ag(100), in which the adatom changes", "Sb adatoms on metals' fcc (100) faces, in which the substrate's metal changes"], "substrate": "The cell has Ag₈₀ and one adatom, in 11.53 × 11.53 Å at 90°, and is 23.7 Å high. It was cut from the fcc crystal (a = 4.077 Å in r²SCAN+rVV10), with close-packed rows along x, and its lowest 32 atoms are held. The clean slab was relaxed in each semilocal method, also from one random shake, which found nothing lower by over 0.02 eV. No other reconstruction was tried, whatever the real face does.", "method": {"r²SCAN+rVV10": "Plane-wave PAW in the DFT code, with a cutoff of 450 eV (the middle of a smooth one), 3 × 3 k-points centred on Γ, Gaussian smearing of 0.15 eV extrapolated to zero, and a dipole correction. Sites and saddles were run without spin, unless a test of each found a lower magnetic state. Each site and saddle is converged to 0.03 eV/Å on DFT's own forces, and each saddle's DFT curvature along its path is negative or nearly zero, unless a doubt says otherwise. Forces had an SCF tolerance of 1e-6 eV an atom, which is looser than the default. Each energy had the default, and the program's search for lower electronic states.", "PBEsol": "Converged in the same way at its own lattice constant (-0.6%), with a cutoff of 420 eV. Its points began at r²SCAN+rVV10's, and it had no search of its own for other sites or paths.", "RPBE": "Converged in the same way at its own lattice constant (+3.3%), with a cutoff of 420 eV. Its points began at r²SCAN+rVV10's, and it had no search of its own for other sites or paths.", "search": "The learned potential PET-MAD-S v1.6.0, corrected to this case's 12 r²SCAN+rVV10 points, proposed the structures. From 4 unlike places it found 1 site and traced 1 path between sites, and 2 exchanges with one surface atom, of which DFT followed the lowest if it came within about 0.6 eV of the hops. Every energy here is DFT's, but which sites a saddle joins, and the stability of each point in other directions, rest on that corrected potential.", "left_out": "The energies have no zero-point or thermal part, and no spin–orbit coupling. The cell is neutral, and the surface has no defects but those named."}, "known_errors": ["Against 87 measured barriers on flat faces, mostly of metals, r²SCAN+rVV10's median error is 26% (0.08 eV), more often too high than too low, which misses our mark of 20%. Between cases that share an adatom or a substrate and differ by over 0.1 eV, it has the right order in 169 of 186 pairs, with a mean error of 47% of the mean difference. The measurements have errors too, and those of different laboratories sometimes differ severalfold. On the 67 that all three have, the median errors are 25% in r²SCAN+rVV10, 26% in PBEsol and 19% in RPBE.", "Against 26 measured adsorption energies of metal atoms, nearly all on metals, r²SCAN+rVV10's median error is 26% (0.53 eV; always guessing the measured median gives 15%), and it binds too strongly in 21. That misses our mark of 10%.", "A harder search from other starts, begun on another potential, was made for 24 random cases of this sort. It changed none of 31 barriers by over 0.03 eV, and 2 more had a value in only one of the searches. Rearranged structures are only met by chance, and it met one over 0.1 eV below the usual search's lowest in 1 of those cases. In one its lowest site was 1.6 eV (20%) higher.", "In 15 random cases on flat metals, two more layers with a finer k-mesh and more vacuum changed barriers by a mean of 0.01 eV (2% of their mean size) and at most 0.03 eV, and adsorption energies by a mean of 0.04 eV (1% or less of their mean size) and at most 0.14 eV. In 1 case the larger cell gave no barrier. In one more the two cells' lowest sites were unlike structures, 2.8 eV apart.", "In 11 random cases on flat metals, a wider cell changed barriers by a mean of 0.01 eV (3% of their mean size) and at most 0.07 eV, and adsorption energies by a mean of 0.04 eV (1% of their mean size) and at most 0.11 eV. In one more the two cells' lowest sites were unlike structures, 1.1 eV apart."], "meanings": "An adsorption energy is from the clean slab and the free atom, and is negative where the atom binds. A barrier for hopping is the highest saddle on the lowest route that was found from the adatom's lowest site to a copy of it, less that site's energy. A structure counts as rearranged, and not as a site, if an atom of the slab has left its place, or if the adatom lies over 2 Å below where it would touch the slab from above (by covalent radii). In an exchange the adatom takes a surface atom's place, and that atom becomes the adatom. Its barrier also counts from the lowest site.", "energies_eV": {"barrier for hopping, in the easiest direction": {"r²SCAN+rVV10": 0.772, "PBEsol": 0.8, "RPBE": 0.718}, "barrier for exchange with a surface atom": {"r²SCAN+rVV10": 0.712, "PBEsol": 0.733, "RPBE": 0.553}, "adsorption energy": {"r²SCAN+rVV10": -3.211, "PBEsol": -3.493, "RPBE": -2.531}}, "agreement_between_methods": ["The barrier for hopping spans 0.082 eV among these 3 methods, or 11% of their mean size.", "The adsorption energy spans 0.962 eV among these 3 methods, or 31% of their mean size.", "Of the easiest hop and exchange, exchange is lower in r²SCAN+rVV10, PBEsol and RPBE.", "They agree on the sign of each energy that more than one of them gives."], "rates_per_second": {"about": "At 25, 100, 250 and 400 °C, for crossing one copy of that saddle from the site that its barrier counts from, by transition-state theory with no tunnelling or recrossing. Every method takes r²SCAN+rVV10's prefactors, which treat the adatom alone, on a held slab, as a quantum harmonic oscillator. The prefactors haven't been checked against measurements, and an error of 0.1 eV in a barrier changes a rate 49-fold at 25 °C and 5.6-fold at 400 °C.", "hopping, in the easiest direction": {"prefactor": "2.3e12, 2.3e12, 2.3e12, 2.3e12 (from vibrations of 2.8, 2.8 and 3.7 THz at the site, and 3.1 and 4.2 THz across the saddle)", "r²SCAN+rVV10": "2.1e-1, 8.7e1, 8.5e4, 3.9e6", "PBEsol": "7.0e-2, 3.6e1, 4.6e4, 2.4e6", "RPBE": "1.7e0, 4.7e2, 2.8e5, 9.8e6", "fastest_over_slowest": "24, 13, 6.2, 4.1"}, "exchange with a surface atom": {"prefactor": "2.3e12, 2.3e12, 2.3e12, 2.3e12 (assumed to be that for hopping in the easiest direction, so these rates may be tenfold off or more)", "r²SCAN+rVV10": "2.1e0, 5.6e2, 3.2e5, 1.1e7", "PBEsol": "9.5e-1, 2.9e2, 2.0e5, 7.5e6", "RPBE": "1.0e3, 7.9e4, 1.1e7, 1.7e8", "fastest_over_slowest": "1.1e3, 2.7e2, 54, 22"}}, "routes_in_r²SCAN+rVV10": {"barrier for hopping, in the easiest direction": "Routes of this height span the whole plane. On the corrected potential one of them has 1 move, of 2.9 Å, and advances by (0.0, 2.9) Å.", "barrier for exchange with a surface atom": "On the corrected potential the Ag atom that is pushed out ends 4.2 Å from where the adatom was."}, "sites_and_saddles_in_r²SCAN+rVV10": {"lowest site": {"place": "a fourfold hollow", "nearest_neighbours_A": "4 Ag at 2.73", "height_over_the_clean_slab's_outermost_atom_A": 1.75, "most_displaced_atom_of_the_slab": "Ag, by 0.11 Å", "adatom's_Bader_charge_e": 0.02, "adatom's_Hirshfeld_moment_muB": 0.0, "change_in_the_work_function_eV": 0.19, "atoms_around_the_adatom_A": "Sb 0.00 0.00 0.00; Ag -1.51 -1.51 -1.70; Ag 1.51 -1.51 -1.70; Ag -1.51 1.51 -1.70; Ag 1.51 1.51 -1.70; Ag 0.00 0.00 -3.74"}, "saddle of the hop": {"energy_over_the_lowest_site_eV": 0.772, "place": "a bridge", "nearest_neighbours_A": "2 Ag at 2.60", "height_over_the_clean_slab's_outermost_atom_A": 1.95, "most_displaced_atom_of_the_slab": "Ag, by 0.20 Å", "adatom's_Bader_charge_e": 0.01, "adatom's_Hirshfeld_moment_muB": 0.0, "change_in_the_work_function_eV": 0.19, "adatom's_rough_share_of_the_motion_along_the_path": 0.91, "atoms_around_the_adatom_A": "Sb 0.00 0.00 0.00; Ag -1.62 0.00 -2.03; Ag 1.63 0.00 -2.02; Ag -1.43 -2.84 -1.88; Ag -1.43 2.84 -1.88; Ag 1.44 2.84 -1.88; Ag 1.44 -2.84 -1.88"}, "saddle of the exchange": {"energy_over_the_lowest_site_eV": 0.712, "nearest_neighbours_A": "2 Ag at 2.66, 1 Ag at 2.67, 1 Ag at 3.01, 1 Ag at 3.07", "height_over_the_clean_slab's_outermost_atom_A": 0.96, "most_displaced_atom_of_the_slab": "Ag, by 2.06 Å, with its neighbours 2 Ag at 2.65, 1 Sb at 2.67, 1 Ag at 2.80 Å", "adatom's_Bader_charge_e": -0.01, "adatom's_Hirshfeld_moment_muB": 0.0, "change_in_the_work_function_eV": 0.09, "adatom's_rough_share_of_the_motion_along_the_path": 0.57, "atoms_around_the_adatom_A": "Sb 0.00 0.00 0.00; Ag 2.31 -0.92 -0.94; Ag -0.92 2.31 -0.94; Ag -1.87 -1.87 0.38; Ag 0.61 0.61 -2.88; Ag 2.07 2.07 -0.90; Ag -2.21 0.70 -2.93; Ag 0.70 -2.21 -2.93; Ag -3.77 -0.64 -0.99; Ag -0.64 -3.77 -1.00; Ag -2.14 -2.14 -2.86"}, "end of the exchange": {"nearest_neighbours_A": "1 Ag at 2.77, 2 Ag at 2.86, 1 Ag at 3.02, 2 Ag at 3.03, 2 Ag at 3.07, 1 Ag at 3.14", "height_over_the_clean_slab's_outermost_atom_A": 0.29, "most_displaced_atom_of_the_slab": "Ag, by 2.84 Å, with its neighbours 1 Ag at 2.71, 2 Ag at 2.77, 1 Sb at 2.77 Å", "place": "in the place of the atom that it pushed out", "adatom's_Bader_charge_e": -0.05, "adatom's_Hirshfeld_moment_muB": 0.0, "change_in_the_work_function_eV": -0.08, "atoms_around_the_adatom_A": "Sb 0.00 0.00 0.00; Ag -1.63 -1.63 1.54; Ag -0.09 2.85 -0.27; Ag 2.85 -0.09 -0.27; Ag 1.37 1.36 -2.33; Ag -1.52 1.32 -2.27; Ag 1.32 -1.52 -2.27; Ag -3.06 -0.08 -0.26; Ag -0.08 -3.06 -0.26; Ag -1.53 -1.53 -2.28; Ag 2.81 2.81 -0.29; Ag -2.99 2.80 -0.29; Ag 2.80 -2.99 -0.29"}}, "clean_surface": {"work_function_eV": {"r²SCAN+rVV10": 4.29, "PBEsol": 4.39, "RPBE": 4.06}, "top_layer's_d_band_centre_from_the_Fermi_level_eV": {"r²SCAN+rVV10": {"Ag": -4.38}}}, "free_atom": {"moment_muB": {"r²SCAN+rVV10": 3.0, "PBEsol": 3.0, "RPBE": 3.0}}, "run_times": ["r²SCAN+rVV10 relaxation of a bulk metal in the DFT code (1 atoms): 8 s on 8 vCPUs (AMD EPYC).", "r²SCAN+rVV10 relaxation of a clean slab (80 atoms): 456 s on 16 vCPUs (AMD EPYC).", "search for sites and paths on the learned potential PET-MAD-S v1.6.0 (81 atoms): 112 s on 8 vCPUs (AMD EPYC).", "r²SCAN+rVV10 single points that steer the search in the DFT code, 2 runs (81 atoms): 16 to 17 s each on one H100.", "search for sites and paths on the learned potential PET-MAD-S v1.6.0, corrected to the DFT points so far, 2 runs (81 atoms): 199 to 205 s each on 8 vCPUs (Intel Xeon).", "r²SCAN+rVV10 points that settle a minimum, and its search for lower states, in the DFT code, 2 runs (81 atoms): 46 to 61 s each on one H100.", "r²SCAN+rVV10 points that settle a saddle, and its search for lower states, in the DFT code, 2 runs (81 atoms): 48 to 53 s each on one H100.", "r²SCAN+rVV10 single point of a clean slab, with the search for lower states, in the DFT code (80 atoms): 440 s on 16 vCPUs (AMD EPYC).", "r²SCAN+rVV10 states of a free atom in the DFT code (1 atoms): 40 s on 8 vCPUs (AMD EPYC).", "r²SCAN+rVV10 single points for the adatom's vibrations in the DFT code, 2 runs (81 atoms): 27 to 29 s each on one H100.", "PBEsol relaxation of a bulk metal in the DFT code (1 atoms): 8 s on 8 vCPUs (AMD EPYC).", "PBEsol relaxation of a clean slab, 2 runs (80 atoms): 26 to 237 s each on 16 vCPUs (AMD EPYC).", "PBEsol single point of a clean slab, with the search for lower states, in the DFT code (80 atoms): 247 s on 16 vCPUs (AMD EPYC).", "PBEsol states of a free atom in the DFT code (1 atoms): 12 s on 8 vCPUs (AMD EPYC).", "PBEsol points that settle a minimum, and its search for lower states, in the DFT code (81 atoms): 32 s on one H100.", "PBEsol points that settle a saddle, and its search for lower states, in the DFT code, 2 runs (81 atoms): 30 to 33 s each on one H100.", "RPBE relaxation of a bulk metal in the DFT code (1 atoms): 8 s on 8 vCPUs (AMD EPYC).", "RPBE relaxation of a clean slab, 2 runs (80 atoms): 24 to 261 s each on 16 vCPUs (AMD EPYC).", "RPBE single point of a clean slab, with the search for lower states, in the DFT code (80 atoms): 280 s on 16 vCPUs (AMD EPYC).", "RPBE states of a free atom in the DFT code (1 atoms): 14 s on 8 vCPUs (AMD EPYC).", "RPBE points that settle a minimum, and its search for lower states, in the DFT code (81 atoms): 33 s on one H100.", "RPBE points that settle a saddle, and its search for lower states, in the DFT code, 2 runs (81 atoms): 34 to 35 s each on one H100."]}